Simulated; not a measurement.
{"formula": "Bi2Ge2S5", "space_group": "P-3m1", "property": "electric field gradients and quadrupole couplings", "method": {"name": "r²SCAN+rVV10", "program": "dft", "known_error": "In our tests on 74 crystals, 83 quadrupole couplings of various elements lay typically 10% from the measured ones, and within 25% four times in five, though small ones can be far off."}, "notes": ["The gradients are for atoms at rest. Vzz is the tensor's principal value of largest size. A coupling is the size of eQVzz/h, for the isotope's tabulated quadrupole moment Q (Stone, IAEA, INDC(NDS)-0833, 2021, and for Bi arXiv:2503.19488). A site's number counts its element's sites in the structure's order. The gradients are calculated with harder PAW data than usual, which can change the gradients at elements other than Bi by about a tenth.", "Spin–orbit coupling is left out, which can move the gradients at and beside Bi. In our tests it moved some heavy elements' by next to nothing, and Bi's in Bi₂Se₃ by over half.", "The remaining notes are on the crystal's structure and ground state.", "The ground state's two gaps alone don't show whether spin–orbit coupling has inverted the bands.", "Without spin–orbit coupling, the gap in r²SCAN+rVV10 of a compound of Pb, Bi or Po can be far wider than the real one, as it is in PbTe and Bi₂Te₃.", "With spin–orbit coupling a gap in r²SCAN+rVV10 is usually too narrow, unless the bands are inverted, so it needn't be nearer the real one than the gap without."], "values": {"sites": {"Bi": {"Vzz_1e21_V_per_m2": 0.32, "asymmetry": 0.0, "Vzz_axis": "along c", "isotope": "209Bi", "quadrupole_coupling_size_MHz": 3.24, "highest_NQR_line_MHz": 0.54}, "Ge": {"Vzz_1e21_V_per_m2": 0.162, "asymmetry": 0.0, "isotope": "73Ge", "quadrupole_coupling_size_MHz": 0.767, "highest_NQR_line_MHz": 0.128}, "S1": {"Vzz_1e21_V_per_m2": -1.1, "asymmetry": 0.0, "isotope": "33S", "quadrupole_coupling_size_MHz": 1.84, "highest_NQR_line_MHz": 0.92}, "S2": {"Vzz_1e21_V_per_m2": -1.88, "asymmetry": 0.0, "isotope": "33S", "quadrupole_coupling_size_MHz": 3.16, "highest_NQR_line_MHz": 1.58}, "S3": {"Vzz_1e21_V_per_m2": 1.59, "asymmetry": 0.0, "isotope": "33S", "quadrupole_coupling_size_MHz": 2.67, "highest_NQR_line_MHz": 1.34}}}, "structure": {"cell": {"a": 3.925, "c": 15.657}, "sites": [["Bi", "2c", 0, 0, 0.3154], ["Ge", "2d", "1/3", "2/3", 0.0971], ["S", "1a", 0, 0, 0], ["S", "2d", "1/3", "2/3", 0.4099], ["S", "2d", "1/3", "2/3", 0.8074]], "relaxed_in": "r²SCAN+rVV10", "starting_structure": "a calculated one, made by putting other elements into a structure from the Materials Project or the Crystallography Open Database and relaxing it with the learned potential PET-OMat"}, "ground_state": {"method": "r²SCAN+rVV10", "program": "dft", "energy_above_hull_meV_per_atom": 85, "magnetic_order": "none"}, "notes_on_the_results": {"notes": ["By Löwdin's projections, Bi's p orbital along the axis of Vzz holds 0.74 electrons, and the two across it 0.75 each on average. These counts move charge from anions to cations, so they compare only between sites with like neighbours, and to about 0.03 electron. In our tests an imbalance of under 0.2 electron followed the gradient poorly."]}, "run_times": {"this_property": ["r²SCAN+rVV10 single point with electric field gradients (9 atoms, 225 k-points, 800 eV cutoff): 22 s on 4 vCPUs (AMD EPYC).", "r²SCAN+rVV10 single point (9 atoms, 225 k-points): 14 s on 4 vCPUs (Intel Xeon).", "Together these used 2.4 vCPU-minutes."]}}